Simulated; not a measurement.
{"formula": "Y6In2Ga", "space_group": "P-62m", "property": "magnetic ground state among collinear orders", "method": {"name": "r²SCAN", "program": "dft", "known_error": "On metals with no moment on V to Ni or in an f shell in our tests, it told rightly whether a magnet has a net moment or is an antiferromagnet in 4 of 7, gave moments to 7 of 18 that have no magnetic order, and made weak magnets' moments several times too large. Its competing phases and elements may have used any of our builds. Put on one zero, their energies agreed within 0.13 meV per atom in nine of ten, but about one magnetic run in fifty ended in another state."}, "notes": ["The moments are spins alone, and a site's is that within a sphere whose radius is about 0.4 of its atom's shortest bond.", "A label such as Y1 counts that element's sites, in the structure's order.", "The polarisation is averaged over about 0.1 eV.", "r²SCAN can give a metal moments that are too large, or that the real one lacks, and can choose the wrong order."], "caution": "Some of these results are doubtful; see the notes after them.", "structure": {"cell": {"a": 8.49, "c": 4.136}, "sites": [["Y", "3f", 0.2482, 0, 0], ["Y", "3g", 0.5985, 0, 0.5], ["In", "2c", "1/3", "2/3", 0], ["Ga", "1b", 0, 0, 0.5]], "relaxed_in": "r²SCAN", "starting_structure": "a calculated one from the Alexandria database"}, "values": {"magnetic_order": "ferromagnetic", "kind_of_order_is_decided_in_this_method": true, "net_moment_μB_per_formula_unit": 4.19, "magnetisation_T": 0.19, "site_moments_μB": {"Y1": 0.25, "Y2": 0.35, "In": -0.08, "Ga": -0.09}, "spin_polarisation_at_fermi_level_percent": 55, "list_of_orders": [{"order": "parallel spins", "energy_meV_per_magnetic_atom": 0}, {"order": "spins opposed in none of the Y1–Y2 pairs at 3.62 Å and 2/3 of the Y1–Y1 pairs at 5.66 Å (0.3 μB on only 2/3 of the Y)", "energy_meV_per_magnetic_atom": 32}, {"order": "parallel spins (0.3 μB on only 1/6 of the Y)", "energy_meV_per_magnetic_atom": 58}]}, "ground_state": {"method": "r²SCAN", "program": "dft", "energy_above_hull_meV_per_atom": 0}, "notes_on_the_results": {"notes": ["By their coarse meshes of k-points, the list's energies can be several meV off.", "This is the lowest state found from seven collinear starts. The list's distances and energies, per Y, are from rougher runs with fewer k-points, on the structure relaxed from parallel spins. With the two compared states relaxed and with the full k-points, the best other state lies 31 meV per Y higher. The list leaves out further states, from +72 up."]}}